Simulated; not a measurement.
{"material": "amorphous Si₇₉Al₁₁B₁₀ oxide", "nominal_atomic_percent": {"Al": 3.8, "B": 3.45, "O": 65.46, "Si": 27.29}, "how_its_cells_were_made": "The learned potential PET-MAD-S 1.6 cooled 6 melts of about 100 atoms (starting temperature 4300 to 4500 K) at 120 K/ps, with its pressure corrected to DFT's, to 45% of their starting temperature, and then to 300 K in a few ps. VASP, in r²SCAN+rVV10 without spin, then relaxed each glass's atoms and volume at 0 K. Springs kept the hot anions from pairing. So fast a quench leaves more disorder than a real glass has, and the composition may really crystallise or unmix.", "cell": "Number 6 of 6. One cell's values scatter about the glass's.", "atoms_in_the_cell": {"Al": 4, "B": 4, "O": 66, "Si": 27}, "structure": {"method": "A learned potential's quench, last relaxed in r²SCAN+rVV10 by our DFT code.", "cubic_cell_side_angstrom": 11.247, "positions_angstrom": {"Al": [[3.6, 5.11, 1.58], [9.74, 0.68, 4.07], [1.66, 7.63, 2.08], [10.24, 7.32, 0.0]], "B": [[0.54, 5.13, 1.49], [10.13, 6.43, 8.49], [6.58, 6.96, 5.06], [6.06, 8.71, 3.47]], "O": [[5.16, 9.66, 3.04], [7.19, 8.46, 2.77], [7.98, 10.01, 7.25], [4.57, 1.14, 5.02], [4.4, 5.17, 3.08], [4.94, 7.55, 9.49], [10.58, 1.65, 5.59], [0.73, 3.78, 1.1], [7.8, 10.04, 0.79], [10.91, 5.4, 2.57], [6.33, 7.88, 0.38], [9.55, 6.12, 9.74], [3.42, 6.04, 5.29], [8.75, 10.85, 9.68], [1.51, 10.3, 11.08], [9.01, 3.78, 10.89], [0.17, 6.81, 8.56], [8.85, 7.56, 0.96], [10.16, 6.05, 4.93], [6.35, 2.92, 3.84], [2.0, 1.81, 5.0], [6.45, 9.71, 9.39], [3.99, 9.78, 10.41], [2.93, 8.97, 1.66], [7.02, 3.62, 8.33], [1.86, 5.91, 1.61], [2.17, 3.61, 8.13], [3.24, 8.6, 5.71], [8.92, 4.01, 3.92], [10.37, 10.89, 7.21], [10.62, 8.71, 10.24], [8.43, 1.47, 3.36], [8.3, 1.34, 0.31], [2.72, 6.22, 8.33], [4.56, 4.3, 9.05], [6.07, 5.71, 5.11], [2.86, 10.79, 3.86], [1.26, 6.96, 6.23], [6.82, 0.89, 8.46], [11.01, 5.7, 0.26], [9.96, 8.43, 6.26], [7.84, 7.22, 5.49], [4.43, 9.6, 7.83], [0.29, 3.76, 4.44], [9.36, 6.23, 7.41], [0.34, 1.74, 8.07], [3.32, 3.43, 1.12], [6.55, 5.62, 10.12], [5.79, 7.99, 4.59], [11.24, 1.21, 3.32], [7.63, 3.46, 1.75], [2.71, 11.02, 6.49], [10.3, 10.81, 0.58], [1.83, 7.67, 3.75], [1.61, 2.26, 10.37], [4.51, 3.71, 5.42], [4.43, 6.1, 0.43], [9.23, 10.51, 4.87], [0.31, 8.35, 1.2], [2.3, 4.72, 10.41], [8.97, 1.99, 7.56], [11.07, 3.96, 9.35], [6.65, 2.16, 6.23], [6.43, 3.08, 10.72], [1.96, 8.76, 7.99], [3.66, 11.19, 1.37]], "Si": [[5.56, 6.75, 10.78], [4.96, 9.14, 9.27], [3.71, 10.18, 2.66], [3.05, 0.58, 5.12], [3.0, 10.11, 0.34], [9.36, 9.93, 6.36], [10.36, 4.79, 3.94], [1.0, 2.87, 8.98], [7.86, 2.95, 3.26], [4.59, 5.15, 4.66], [2.04, 3.43, 0.19], [7.36, 2.19, 7.66], [0.52, 2.17, 4.5], [0.06, 9.62, 0.12], [7.51, 10.67, 8.66], [10.36, 1.25, 7.18], [7.82, 2.88, 0.29], [3.01, 4.76, 8.95], [3.05, 9.52, 7.01], [1.53, 7.19, 7.8], [8.78, 11.08, 0.04], [6.1, 4.17, 9.55], [2.44, 7.3, 5.16], [9.35, 6.97, 5.96], [7.59, 8.48, 1.2], [10.18, 4.73, 10.43], [5.51, 2.47, 5.14]]}}, "density": {"method": "The volume that VASP's r²SCAN+rVV10 gave after the learned potential's quench.", "known_error": "It was 4% from the measured density (root mean square) in 45 oxide glasses and dense films.", "g_per_cm3": 2.29}, "thermal_conductivity": {"method": "Calculated by the harmonic theory of Allen and Feldman, in r²SCAN+rVV10 without spin, by our plane-wave PAW DFT code. That relaxed the cell's atoms again at its volume, to 0.003 eV/Å, and found its force constants by perturbation theory, at 500 eV and Γ. They were interpolated to 4×4×4 wavevectors, with the long-ranged forces of the Born charges. A mode's diffusivity sums its couplings to the others by the heat flux, and we gave that sum's delta function a Gaussian's standard deviation of 1.5 meV, which is four spacings of the lower half of the modes. The modes have Bose–Einstein statistics, and the structure is frozen at every temperature. Anharmonicity, the long free paths of sound waves, any electrons' heat and a film's interfaces are left out.", "known_error": "It usually reads low, and it failed its check on films. For about 55 bulk oxide glasses at room temperature, it gave a median 0.8 of the measured value, and 0.65 to 1.1 for eight in ten. About a quarter of those were measured as diffusivities, which we multiplied by our own heat capacities. For 19 oxide and nitride films the median was 0.8 too, but that range was 0.5 to 1.6, and it predicted the changes between one laboratory's films no better than assuming none. In–Zn and In–Ga–Zn oxides read 0.45 to 0.75, and no oxide of Hf or Zr could be checked. Other temperatures are nearly unchecked, and the cold values can be much lower still, as Si₃N₄'s was at 100 K.", "at_300_k_w_per_m_k": 0.921, "along_x_y_and_z_at_300_k_w_per_m_k": [0.995, 0.835, 0.934], "by_temperature_w_per_m_k": {"100 K": 0.457, "150 K": 0.635, "200 K": 0.76, "250 K": 0.852, "300 K": 0.921, "400 K": 1.02, "500 K": 1.08, "600 K": 1.12}}, "dielectric_response": {"method": "Perturbation theory in r²SCAN+rVV10 by our DFT code, on a shifted 2×2×2 mesh, with the ions' part from the harmonic modes at Γ. One soft mode can dominate that part in a cell.", "known_error": "These weren't themselves checked against measurements. In 356 oxide cells both constants were a median 2% above those of a method in VASP, whose static constant erred by about 25% against measured oxides. That one was 1.6 to 1.8 times too high for five of nine films with much La or Zr, and only 0.4 to 0.6 of the four highest measured constants, those of Nb₂O₅, SrTa₂O₆, LaLuO₃ and a bismuth borate.", "electronic_dielectric_constant": 2.22, "static_dielectric_constant": 4.07, "mean_born_charges_e": {"Al": 2.6, "B": 2.29, "O": -1.61, "Si": 3.21}}, "run_times": ["r²SCAN+rVV10 relaxation, perturbation theory with a field and Allen–Feldman sums in our DFT code (101 atoms): 512 s on 16 vCPUs (AMD EPYC)."]}